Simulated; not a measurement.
{"formula": "Ba3MgSi2O8", "space_group": "P-3", "property": "vacancy", "of": {"defect": "Si vacancy", "charge": 0}, "method": {"name": "r²SCAN supercell, relaxed in a fixed cell", "program": "dft", "known_error": "In 25 pure metals the vacancy's energy was 0.3 eV from the measured one on average and up to 1.1 eV off, and five vacancies other than O's in compounds with a gap were 0.2 to 1.1 eV too low; no alloy or metallic compound was checked, and of magnetic compounds only two oxides, whose O vacancies were 0.3 and 0.9 eV too high."}, "notes": ["Only the neutral defect was calculated, though in a crystal with a gap a charged one may cost less.", "The remaining notes are on the crystal's structure and ground state.", "The gap in r²SCAN is typically 20 to 30% too narrow, by our tests."], "structure": {"cell": {"a": 9.727, "c": 7.284}, "sites": [["Ba", "1a", 0, 0, 0], ["Ba", "2d", "1/3", "2/3", 0.0085], ["Ba", "6g", 0.0021, 0.3341, 0.6811], ["Mg", "1b", 0, 0, 0.5], ["Mg", "2d", "1/3", "2/3", 0.5178], ["Si", "6g", 0.0093, 0.3379, 0.2427], ["O", "6g", 0.0013, 0.8254, 0.6756], ["O", "6g", 0.0514, 0.3572, 0.0275], ["O", "6g", 0.1562, 0.6656, 0.701], ["O", "6g", 0.1558, 0.4903, 0.3513]], "relaxed_in": "r²SCAN", "starting_structure": "a calculated one from the Materials Project"}, "values": {"formation_energy_with_its_atom_put_in_its_element_eV": null, "element_as": null, "change_of_net_moment_muB": null}, "ground_state": {"method": "r²SCAN", "program": "dft", "energy_above_hull_meV_per_atom": 3, "magnetic_order": "none"}, "notes_on_the_results": {"notes": ["Its energy isn't settled. Of the 86 atoms over 5.0 Å away, it moves 3 by more than the 0.5 Å that is allowed. The largest such move is O's 0.63 Å, so the supercell may be too small for it, or the crystal unstable. In a supercell of 126 atoms that repeats every 12.2 Å, the calculation gave 12.52 eV for the vacancy, against Si (space group Fd-3m). A lone vacancy's energy in this crystal may be very different, so nothing here counts as a value. A learned potential (PET-OMat) gave DFT its first guess. Ten further starting structures for DFT had a new bond or two between the vacancy's anions, or one anion moved into the empty site. Those gave no clearly lower form."]}, "run_times": {"this_property": ["The learned potential PET-OMat, relaxations of a supercell with a vacancy (125 atoms, 1 defect position): 3.5 min on 16 vCPUs (AMD EPYC).", "r²SCAN relaxation in a fixed cell, 13 runs (4 k-points): from 74 s (125 atoms, 12 steps) to 4.7 min (125 atoms, 15 steps) on 16 vCPUs, summing to 33 min.", "r²SCAN single point, 27 runs: from 9 s (42 atoms, 81 k-points) to 6.0 min (125 atoms, 3×3×3 k-mesh) on 16 vCPUs, summing to 36 min.", "r²SCAN single point (42 atoms, 12 k-points): 15 s on 4 vCPUs (Intel Xeon).", "Together these used 20 vCPU-hours.", "Its runs, timed or not, include those on the perfect crystal, but not any shared ones behind its element's energy."]}}